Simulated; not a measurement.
{"formula": "C12H8N4Nd2O14", "space_group": "C2/c", "property": "orbital make-up of the electronic states", "method": {"name": "r²SCAN+rVV10, with Löwdin's projections of the states", "program": "our DFT code", "known_error": "In our tests on 61 crystals, our DFT code and VASP agreed within 0.05 eV on a centre and 1 point on a share nine times in ten, but another choice of orbitals often changes a share by 10 to 60% of itself, and typically moves a centre by 0.1 eV, or by 0.3 for an early metal's d and 0.7 for a metal's p."}, "notes": ["Our DFT code projects the states on free atoms' orbitals, made orthogonal by Löwdin's method, and our own script averages over energy, so counts and shares are approximate.", "A shell's centre is the mean energy of the middle 80% of its filled states, over all its element's atoms, and its marks are the means around their 10% and 90% points. Its count includes its share of the bonds, so a formally empty shell has one too.", "Energies are from the valence-band top, and states are counted down to −12 eV. A shell may have gaps between its marks, so its centre is a mean and needn't be a level. Weight in a distant band can pull a mark far out, and the centre too.", "The shares of the highest filled and the lowest empty state are means over any states that are degenerate with them. Those within 0.3 eV can differ, since a flatter band nearby can outweigh that state.", "The rest of the states lies in shells that aren't named, such as most elements' outer s, or in no orbital, as between the atoms. Most metals' empty p shells aren't projected on, so their neighbours' counts and shares take in part of that weight.", "The d shell of Nd is wide enough to take in part of the neighbours' states, so its weight in the filled states can be too high.", "The remaining notes are on the crystal's structure and ground state.", "Nd is calculated as trivalent, with its 4f electrons held in the core, so their moment and levels are left out. Its PAW file is pslibrary's, regenerated with an added f projector that was set by agreement with VASP.", "The gap in r²SCAN+rVV10 is usually too narrow, but the 4f levels that are left out, above all Pr's and Tb's, can really lie inside a wide gap, and make the real one narrower still."], "caution": "Some of these results are doubtful; see the notes after them.", "values": {"filled_shells": {"Nd 5d": {"electrons_per_atom": 1.2, "centre_eV": -3.95, "lower_mark_eV": -7.4, "upper_mark_eV": -1.2}, "C 2p": {"electrons_per_atom": 2.2, "centre_eV": -5.57, "lower_mark_eV": -10.3, "upper_mark_eV": -0.6}, "O 2p": {"electrons_per_atom": 4.7, "centre_eV": -3.15, "lower_mark_eV": -6.9, "upper_mark_eV": -0.7}, "N 2p": {"electrons_per_atom": 3.6, "centre_eV": -4.68, "lower_mark_eV": -10.1, "upper_mark_eV": -1.4}, "H 1s": {"electrons_per_atom": 0.5, "centre_eV": -6.93, "lower_mark_eV": -10.0, "upper_mark_eV": -4.3}}, "shares_within_0.3_eV_of_the_valence_band_top_percent": {"C 2p": 57, "O 2p": 37, "N 2p": 5, "the rest": 1}, "shares_within_0.3_eV_of_the_conduction_band_bottom_percent": {"C 2p": 52, "O 2p": 33, "N 2p": 7, "Nd 5d": 4, "the rest": 4}, "shares_of_the_highest_filled_state_percent": {"C 2p": 62, "O 2p": 31, "N 2p": 6, "the rest": 1}, "shares_of_the_lowest_empty_state_percent": {"C 2p": 56, "O 2p": 26, "N 2p": 10, "Nd 5d": 5, "the rest": 3}}, "structure": {"cell": {"a": 21.201, "b": 6.784, "c": 13.192, "beta": 104.23}, "sites": [["Nd", "8f", 0.1496, 0.0675, 0.1174], ["C", "8f", 0.0032, 0.0721, 0.9556], ["C", "8f", 0.0895, 0.471, 0.2631], ["C", "8f", 0.1323, 0.3854, 0.4265], ["C", "8f", 0.1383, 0.2331, 0.3593], ["C", "8f", 0.1571, 0.422, 0.54], ["C", "8f", 0.1697, 0.0375, 0.3775], ["O", "8f", 0.0469, 0.1087, 0.6143], ["O", "8f", 0.0592, 0.1409, 0.9626], ["O", "8f", 0.159, 0.4019, 0.0694], ["O", "8f", 0.1714, 0.0584, 0.7953], ["O", "8f", 0.1753, 0.2798, 0.6018], ["O", "8f", 0.1928, 0.0277, 0.9674], ["O", "8f", 0.2355, 0.3921, 0.8039], ["N", "8f", 0.1009, 0.4673, 0.8627], ["N", "8f", 0.1117, 0.29, 0.2578], ["H", "8f", 0.0663, 0.4366, 0.6979], ["H", "8f", 0.0871, 0.3353, 0.889], ["H", "8f", 0.2137, 0.2728, 0.8216], ["H", "8f", 0.2183, 0.3963, 0.728]], "relaxed_in": "r²SCAN+rVV10", "starting_structure": "a measured one from the Crystallography Open Database"}, "ground_state": {"method": "r²SCAN+rVV10", "program": "our DFT code", "energy_above_hull_meV_per_atom": 116, "magnetic_order_without_4f_moments": "none"}, "notes_on_the_results": {"notes": ["What a shell has below the lowest energy that is counted, as in the 2s bands of N, O and F, is left out, so its count can be short. That limit may run through a band here, so the marks and centres of C 2p and N 2p may depend on it."]}, "run_times": {"this_property": ["Our DFT code, r²SCAN+rVV10 single point with density of states (80 atoms, 48 k-points, 405-point k-mesh for the density of states): 9.8 min on 16 vCPUs (AMD EPYC)."]}}